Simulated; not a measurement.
{"formula": "ZnGeO3", "space_group": "R3c", "property": "point defect", "of": {"defect": "Ge on Zn's site"}, "method": {"name": "DD-RSH-CAM supercell at one k-point, with the atoms held where r²SCAN left them after a search in PBEsol, and corrected for its size", "program": "VASP 6.6.1, with our DFT code for the band gap and the permittivities, and pydefect 0.10.1 for the correction"}, "notes": ["Charges from +2 to 0 were calculated, in a supercell of 80 atoms whose images lie 10.0 Å apart. There, at one mean-value k-point, away from Γ, VASP relaxed eleven defect structures with PBEsol, and then, with r²SCAN, the best at each charge that the defect held. A relaxation stops, often at its first step in the second functional, once it is predicted to gain under 4 meV more in the first or 8 meV in the second, and that gain is counted. One that runs out of steps may have up to 50 meV left. The size correction (after Kumagai and Oba) uses a static permittivity of 14 to 26 by axis.", "Only the nearest neighbours are listed, so longer bonds may be left out.", "In our tests on nine oxides of Zn, Cd or main-group metals, DD-RSH-CAM's gap was always wider than the measured one, by 0.7 eV on average. So this gap may be too wide, and levels may lie nearer one edge or both than is given.", "The remaining notes are on the crystal's structure and ground state.", "The gap of an oxide of Zn, Cd, In or tetravalent Sn in r²SCAN is often half the real one."], "caution": "Some of these results are doubtful; see the notes after them.", "values": {"host_band_gap_eV": 4.96, "stable_charges": null, "transition_levels": [{"charges": "+2/0", "above_valence_band_eV": null, "below_conduction_band_eV": null}]}, "structure": {"cell": {"a": 5.016, "c": 13.051}, "sites": [["Zn", "6a", 0, 0, 0], ["Ge", "6a", 0, 0, 0.2238], ["O", "18b", 0.0542, 0.345, 0.2967]], "relaxed_in": "r²SCAN", "starting_structure": "a calculated one from the Open Quantum Materials Database"}, "ground_state": {"method": "r²SCAN", "program": "our DFT code", "energy_above_hull_meV_per_atom": 81, "magnetic_order": "none"}, "notes_on_the_results": {"notes": ["VASP then ran DD-RSH-CAM on three of the defect's structures and on the perfect cell, with the atoms held. Those are the states that were stable in r²SCAN or might become so, and the hybrid hasn't tested any other charge. The valence-band top is the perfect cell's highest level, moved by r²SCAN's step from its k-point to the true top, and the gap of 5.0 eV is DD-RSH-CAM's by our DFT code. DD-RSH-CAM's share of exact exchange falls from 100% at short range to 23% at long range, which is the inverse of the crystal's electronic permittivity, and is half way between at 0.3 Å.", "A carrier that is widely spread in r²SCAN isn't shown to be localised in the hybrid. In so small a cell its exchange with itself and the size correction then make its level too deep, so that isn't settled.", "As the Fermi level rises through the gap, the defect's charge seems to go from +2 to 0. (+2/0) isn't settled, and came out 4.73 eV above the valence-band top and 0.23 eV below the conduction-band bottom. It takes more than one electron at once (negative U), and there the charge +1 lies 0.18 eV higher by a hydrogen-like estimate. No negative state was found to be stable in the gap.", "Counting from the valence-band top, the study from r²SCAN's energies, in HSE06's gap of 3.7 eV, has (+2/+1) at 3.61 eV; (+1/0) not settled. That puts (+2/+1) 0.07 eV below HSE06's conduction-band bottom. That study's energy at a charge of +1 isn't plain r²SCAN's, whose self-interaction tends to spread a carrier. The trapped electron's energy is taken from its orbital, as calculated in the same structure without that carrier. Not all of that study's levels are settled.", "At a charge of +2, it has 6 O at 1.88 to 1.97 Å, where Zn had 6 O at 1.97 to 2.28 Å, and lies 0.3 Å off the site. At a charge of 0, it has 6 O at 2.14 to 2.34 Å, where Zn had 6 O at 1.97 to 2.28 Å.", "No run was made at a negative charge, since the search stops where PBEsol shows no level of the defect's own for more electrons, so such a state isn't ruled out.", "The remaining notes are on the crystal's structure and ground state.", "Another structure of this formula, one from the Materials Project in space group R-3, lies 65 meV per atom below the crystal."], "on_the_method": {"known_error": "This sort of defect wasn't checked systematically, but donors' levels deeper than 0.1 eV were 0.4 eV from measured ones on average, and anion vacancies' 0.2 eV."}}, "run_times": {"this_property": ["Our DFT code, r²SCAN DFPT permittivity and Born charges with their ground state (10 atoms, 162 k-points, further k-points of its own for the field's response): 9 s on 16 vCPUs (AMD EPYC).", "Our DFT code, RPA@r²SCAN dielectric matrix at one q-point with its ground state (10 atoms, 9 k-points, 851 empty bands, 150 eV screening cutoff): 18 s on 4 vCPUs (AMD EPYC).", "Our DFT code, DD-RSH-CAM single point (10 atoms, 98 k-points): 17 s on 16 vCPUs (AMD EPYC).", "Our DFT code, DD-RSH-CAM's screened stand-in single point with band energies (10 atoms, 98 k-points, bands at 1 k-point): 28 s on 16 vCPUs (AMD EPYC).", "Our DFT code, r²SCAN single point (10 atoms, 98 k-points): 5 s on 4 vCPUs (Intel Xeon 6975P-C).", "Our DFT code, HSE06 single point (10 atoms, 98 k-points): 15 s on 16 vCPUs (AMD EPYC).", "Our DFT code, r²SCAN single point with band energies (10 atoms, 6×6×6 k-mesh, bands at 4 k-points): 7 s on 4 vCPUs (AMD EPYC).", "Our DFT code, r²SCAN DFPT Γ-point phonons, permittivity and Born charges with their ground state (10 atoms, 162 k-points, further k-points of its own for the field's response): 2.2 min on 4 vCPUs (AMD EPYC 7R43).", "pydefect, finite-size charge corrections, 17 runs: 2 to 3 s each on 4 vCPUs, summing to 35 s.", "Its runs, timed or not, include those on the perfect crystal, and the semilocal search for the defect's structures."]}}